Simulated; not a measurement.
{"formula": "K2NaAlSb2", "space_group": "Ibam", "property": "spin–orbit splittings at the band edges", "method": {"name": "r²SCAN with spin–orbit coupling", "program": "dft", "known_error": "In our tests on 11 semiconductors with no atom heavier than tellurium, r²SCAN's split-off energies were typically 5% under the measured ones (in Carrier and Wei, arXiv:cond-mat/0403409), while its gaps are usually too narrow, and its spin splittings have had only one test against measurement (Sakano et al., arXiv:1205.3005)."}, "notes": ["The bands, and so the gap, were made self-consistent with spin–orbit coupling, with no atom moved.", "The crystal has an inversion, which with time reversal keeps every level twofold, so no band's spins are split.", "Coordinates of k are in the reciprocal axes of the conventional cell.", "The remaining notes are on the crystal's structure and ground state.", "The gap in r²SCAN+rVV10 is typically 20 to 30% too narrow, by our tests."], "values": {"r²SCAN_gap_without_the_coupling_eV": 1.39, "r²SCAN_gap_with_the_coupling_eV": 1.31, "valence_top_at": "Γ", "conduction_bottom_at": "near k = (0, 0.99, 0.26)", "valence_spin_splitting_meV": 0, "valence_spin_splitting_coefficient_α_eV_Å": 0, "conduction_spin_splitting_meV": 0, "conduction_spin_splitting_coefficient_α_eV_Å": 0}, "structure": {"cell": {"a": 7.031, "b": 15.71, "c": 6.923}, "sites": [["K", "8j", 0.2335, 0.1714, 0], ["Na", "4a", 0, 0, 0.25], ["Al", "4b", 0.5, 0, 0.25], ["Sb", "8j", 0.2067, 0.4006, 0]], "relaxed_in": "r²SCAN+rVV10", "starting_structure": "a calculated one from the Open Quantum Materials Database"}, "ground_state": {"method": "r²SCAN+rVV10", "program": "dft", "energy_above_hull_meV_per_atom": 0, "magnetic_order": "none"}, "notes_on_the_results": {"notes": ["Without the coupling, neither edge is a threefold level that lies clear of the other bands, so no split-off energy is given."]}, "run_times": {"this_property": ["r²SCAN single point, 2 runs (12 atoms): 9 s (32 k-points) and 16 s (120 k-points) on 4 vCPUs (Intel Xeon).", "r²SCAN single point with band energies (12 atoms, 32 k-points, bands at 62 k-points): 8 s on 16 vCPUs (AMD EPYC).", "r²SCAN single point with band energies, 2 runs (12 atoms, 32 k-points): 10 s (bands at 10 k-points) and 18 s (bands at 30 k-points) on 4 vCPUs (Intel Xeon).", "r²SCAN+SOC single point with band energies (12 atoms, 32 k-points, with a search for the band edges over many further k-points): 27 s on 16 vCPUs (Intel Xeon).", "Together these used 13 vCPU-minutes."]}}